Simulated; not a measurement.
{"formula": "CoGeOSe", "space_group": "Pca2_1", "property": "magnetic ordering temperature, exchange couplings and magnons", "method": {"name": "r²SCAN fit to collinear orders' energies, with a classical Monte Carlo", "program": "The DFT code and UppASD 6.0.2", "known_error": "On insulators in our tests, it came within a quarter of the measured ordering temperature for 8 of 17, and was mostly too high."}, "notes": ["The couplings are from the energies of collinear orders, with the relaxed crystal held. 19 runs were made, in cells of up to 32 atoms. The k-meshes have 36 to 72 points. The order's distortion, which is averaged out of the structure, is left out of these runs too. It lowers the calculated order, so the model can understate that order's stability and its ordering temperature.", "The Curie–Weiss temperature is much rougher than an ordering temperature, and can have the wrong sign where couplings compete.", "A coupling's neighbours are the number of such pairs that an atom of its first site has, on average.", "With the same couplings, quantum spins S would have mean-field and Curie–Weiss temperatures (S + 1)/S times as large as these classical ones.", "The remaining notes are on the crystal's structure and ground state.", "r²SCAN can choose the wrong magnetic order, or give one to a crystal that really has none.", "r²SCAN puts the magnetic metals Cr, Fe and Co too low in energy beside many of their compounds, so this crystal's energy above the hull may be too high."], "caution": "Some of these results are doubtful; see the notes after them.", "structure": {"cell": {"a": 7.875, "b": 6.827, "c": 5.565}, "sites": [["Co", "4a", 0.0957, 0.1546, 0], ["Ge", "4a", 0.106, 0.613, 0.1048], ["O", "4a", 0.0251, 0.413, 0.8973], ["Se", "4a", 0.0998, 0.1186, 0.4282]], "relaxed_in": "r²SCAN", "starting_structure": "a calculated one from the Open Quantum Materials Database"}, "values": {"neel_temperature_K": 123, "mean_field_temperature_K": 250, "curie_weiss_temperature_K": -487, "model_keeps_the_order": true, "magnon_bandwidth_meV": 56, "fastest_magnon_speed_km_per_s": 29, "mean_spins_with_what_they_induce_μB": {"Co": 3.0}, "chief_couplings": [{"pair": "Co–Co", "distance_Å": 3.69, "neighbours": 2, "spins": "half opposed", "J_meV": -8.4}, {"pair": "Co–Co", "distance_Å": 3.8, "neighbours": 2, "spins": "half opposed", "J_meV": -10.1}, {"pair": "Co–Co", "distance_Å": 4.47, "neighbours": 2, "spins": "opposed", "J_meV": -18.7}, {"pair": "Co–Co", "distance_Å": 5.56, "neighbours": 2, "spins": "opposed", "J_meV": -16.7}, {"pair": "Co–Co", "distance_Å": 5.68, "neighbours": 2, "spins": "half opposed", "J_meV": -0.7}, {"pair": "Co–Co", "distance_Å": 6.11, "neighbours": 2, "spins": "half opposed", "J_meV": -1.2}, {"pair": "Co–Co", "distance_Å": 6.14, "neighbours": 2, "spins": "parallel", "J_meV": -1.4}, {"pair": "Co–Co", "distance_Å": 6.83, "neighbours": 2, "spins": "opposed", "J_meV": -2.0}, {"pair": "Co–Co", "distance_Å": 7.14, "neighbours": 2, "spins": "parallel", "J_meV": -3.7}]}, "ground_state": {"method": "r²SCAN", "program": "dft", "energy_above_hull_meV_per_atom": 234, "magnetic_order": "antiferromagnetic"}, "notes_on_the_results": {"notes": ["They are fitted to E = −Σ J e·e over pairs of unit vectors, so a positive J favours parallel spins. There are 10 couplings, out to 7.3 Å, which take in those of longer bonds. Of the couplings, 1 is too small to tell from none, and taken as none. The fit has no separate term for one bond within that reach, at 7.14 Å, so its coupling is either missing or taken in by others. The fit misses the energies by 0.92 meV per spin, where those energies span 96 meV per spin.", "All of one atom's couplings add up to: Co +64.6 meV. In such a sum each counts as positive where it favours this order. In the model, parallel spins lie 95 meV per spin above this order, with the structure held.", "In the model this order is stable against every small turn, so no spiral, canting or other order lies lower.", "In one direction its order has next to no stiffness, since its layers or chains are hardly coupled or since couplings cancel, and a lone layer or chain of such spins never quite orders. So the Monte Carlo's figure is only an estimate: the temperature at which the order spreads across the finite sample that was simulated, or across one of its layers. Whether and where the real crystal orders would depend on its anisotropy and on quantum fluctuations, which are left out. Couplings that oppose this order cancel 32% of those that favour it. The Monte Carlo's figure is sensitive to errors in that share.", "The magnons are from linear spin-wave theory without anisotropy. The lowest branch's long waves travel at up to 18 km/s. Another branch, with little or no gap, reaches 29 km/s, by the same theory in our own scripts. The second is taken as the magnons' speed.", "The remaining notes are on the crystal's structure and ground state.", "In its magnetic order, a distortion shifts atoms by up to 0.01 Å, which is averaged out in the structure that is given.", "Without a U, the gap in r²SCAN of a compound with moments on an open d shell can be several times too narrow."]}, "run_times": {"this_property": ["r²SCAN single point, 18 runs (spin-polarised): from 18 s (16 atoms, 72 k-points) to 43 s (32 atoms, 36 k-points) on 16 vCPUs (AMD EPYC), summing to 8.3 min.", "r²SCAN single point (16 atoms, 72 k-points, spin-polarised): 38 s on 4 vCPUs (AMD EPYC).", "UppASD, classical Heisenberg Monte Carlo temperature scan with the model's ground state and spin waves (8 spins and 72 couplings per cell, supercells of some thousands of spins): 18 s on 16 vCPUs (Intel Xeon).", "Together these used 2.3 vCPU-hours."]}}